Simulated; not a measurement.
{"formula": "ZnS", "space_group": "P3m1", "property": "orbital make-up of the electronic states", "method": {"name": "r²SCAN, with Löwdin's projections of the states", "program": "our DFT code", "known_error": "In our tests on 61 crystals, our DFT code and VASP agreed within 0.05 eV on a centre and 1 point on a share nine times in ten, but another choice of orbitals often changes a share by 10 to 60% of itself, and typically moves a centre by 0.1 eV, or by 0.3 for an early metal's d and 0.7 for a metal's p."}, "notes": ["Our DFT code projects the states on free atoms' orbitals, made orthogonal by Löwdin's method, and our own script averages over energy, so counts and shares are approximate.", "A shell's centre is the mean energy of the middle 80% of its filled states, over all its element's atoms, and its marks are the means around their 10% and 90% points. Its count includes its share of the bonds, so a formally empty shell has one too.", "In our tests against measurement (in arXiv:1505.05245 and arXiv:2007.11150), r²SCAN put the d states of Zn and Cd 1.6 to 3.2 eV too high.", "Energies are from the valence-band top, and states are counted down to −17 eV. A shell may have gaps between its marks, so its centre is a mean and needn't be a level. Weight in a distant band can pull a mark far out, and the centre too.", "The shares of the highest filled and the lowest empty state are means over any states that are degenerate with them. Those within 0.3 eV can differ, since a flatter band nearby can outweigh that state.", "The remaining notes are on the crystal's structure and ground state.", "The gap in r²SCAN is typically 20 to 30% too narrow, by our tests."], "caution": "Some of these results are doubtful; see the notes after them.", "values": {"filled_shells": {"Zn 3d": {"electrons_per_atom": 10.0, "centre_eV": -6.13, "lower_mark_eV": -6.5, "upper_mark_eV": -5.2}, "S 3p": {"electrons_per_atom": 5.2, "centre_eV": -2.63, "lower_mark_eV": -5.8, "upper_mark_eV": -0.8}}, "shares_within_0.3_eV_of_the_valence_band_top_percent": {"S 3p": 88, "Zn 3d": 10, "the rest": 2}, "shares_within_0.3_eV_of_the_conduction_band_bottom_percent": {"S 3p": 5, "the rest": 95}, "shares_of_the_highest_filled_state_percent": {"S 3p": 89, "Zn 3d": 10, "the rest": 1}, "shares_of_the_lowest_empty_state_percent": {"the rest": 100}}, "structure": {"cell": {"a": 3.81, "c": 80.932}, "sites": [["Zn", "1a", 0, 0, 0], ["Zn", "1a", 0, 0, 0.077], ["Zn", "1a", 0, 0, 0.154], ["Zn", "1a", 0, 0, 0.2694], ["Zn", "1a", 0, 0, 0.3847], ["Zn", "1a", 0, 0, 0.5001], ["Zn", "1a", 0, 0, 0.6154], ["Zn", "1a", 0, 0, 0.7308], ["Zn", "1a", 0, 0, 0.8461], ["Zn", "1b", "1/3", "2/3", 0.1155], ["Zn", "1b", "1/3", "2/3", 0.2309], ["Zn", "1b", "1/3", "2/3", 0.3079], ["Zn", "1b", "1/3", "2/3", 0.4232], ["Zn", "1b", "1/3", "2/3", 0.5385], ["Zn", "1b", "1/3", "2/3", 0.6539], ["Zn", "1b", "1/3", "2/3", 0.7692], ["Zn", "1b", "1/3", "2/3", 0.8846], ["Zn", "1b", "1/3", "2/3", 0.9616], ["Zn", "1c", "2/3", "1/3", 0.0385], ["Zn", "1c", "2/3", "1/3", 0.1924], ["Zn", "1c", "2/3", "1/3", 0.3463], ["Zn", "1c", "2/3", "1/3", 0.4616], ["Zn", "1c", "2/3", "1/3", 0.577], ["Zn", "1c", "2/3", "1/3", 0.6923], ["Zn", "1c", "2/3", "1/3", 0.8077], ["Zn", "1c", "2/3", "1/3", 0.9231], ["S", "1a", 0, 0, 0.0482], ["S", "1a", 0, 0, 0.1252], ["S", "1a", 0, 0, 0.2405], ["S", "1a", 0, 0, 0.3559], ["S", "1a", 0, 0, 0.4713], ["S", "1a", 0, 0, 0.5866], ["S", "1a", 0, 0, 0.702], ["S", "1a", 0, 0, 0.8173], ["S", "1a", 0, 0, 0.9712], ["S", "1b", "1/3", "2/3", 0.0866], ["S", "1b", "1/3", "2/3", 0.202], ["S", "1b", "1/3", "2/3", 0.279], ["S", "1b", "1/3", "2/3", 0.3944], ["S", "1b", "1/3", "2/3", 0.5097], ["S", "1b", "1/3", "2/3", 0.6251], ["S", "1b", "1/3", "2/3", 0.7404], ["S", "1b", "1/3", "2/3", 0.8557], ["S", "1b", "1/3", "2/3", 0.9327], ["S", "1c", "2/3", "1/3", 0.0096], ["S", "1c", "2/3", "1/3", 0.1636], ["S", "1c", "2/3", "1/3", 0.3175], ["S", "1c", "2/3", "1/3", 0.4328], ["S", "1c", "2/3", "1/3", 0.5482], ["S", "1c", "2/3", "1/3", 0.6635], ["S", "1c", "2/3", "1/3", 0.7788], ["S", "1c", "2/3", "1/3", 0.8942]], "relaxed_in": "r²SCAN", "starting_structure": "a calculated one from the Materials Project"}, "ground_state": {"method": "r²SCAN", "program": "our DFT code", "energy_above_hull_meV_per_atom": 0, "magnetic_order": "none"}, "notes_on_the_results": {"notes": ["The rest of the states lies in shells that aren't named, such as most elements' outer s, or in no orbital, as between the atoms. At the conduction-band bottom it is so large that the named shells are a poor description. Most metals' empty p shells aren't projected on, so their neighbours' counts and shares take in part of that weight."]}, "run_times": {"this_property": ["Our DFT code, r²SCAN single point with density of states (52 atoms, 192 k-points, 867-point k-mesh for the density of states): 18 min on 16 vCPUs (Intel Xeon)."]}}